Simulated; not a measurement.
{"film": "amorphous In–Ga–Zn oxide (In:Ga:Zn = 1:3:6)", "defect": "one added H", "series": "Added H atoms in amorphous In–Ga–Zn oxide (In:Ga:Zn = 1:3:6), from site to site", "method": "Plane-wave PAW DFT in our DFT code, at the one k-point (¼, ¼, ¼) and at the film's own fixed lattice. r²SCAN found the structures, with the middle of a smooth cutoff at 330 eV in the searches and then at 540 eV. HSE06, DD-PBE0 and HISS are single points at those structures, at 510 eV. DD-PBE0 has 1/ε∞ = 0.288 of exact exchange, by the film's calculated ε∞, and HISS is a double range-separated hybrid. An even number of electrons was relaxed without spin, and then tested for a lower magnetic state in r²SCAN, but in the hybrids only at saddles with a narrow gap. \"HSE06, relaxed\" is no single point, but has each structure converged again in HSE06. At each charge DFT relaxed starting structures about the site, and for a full shell that stayed there a learned potential proposed more. The lowest form at the site was taken, which needn't be the lowest in the cell. Where hops were searched, it then settled, step by step, into any lower minimum that it reaches with its electrons kept, either over less than 0.2 eV or, if that minimum is no hop away, by a way no higher than its lowest hop. Values are for the settled form unless they say otherwise. H was searched throughout one sphere, of radius 3.5 Å about an O, so its forms lie at different places. At +1 it's a hydroxyl. At −1 it was searched as H⁻ on metal, and separately as a hydroxyl beside two electrons that metals trap within 4.2 Å of the H, and a level takes the lower of those in each method unless it says otherwise. That second search mostly began by drawing two metals together as the O between them made way. It had no learned potential, hops or settling, so how fast its form arises is unknown, and charge 0 wasn't started from it. A hop moves an O or H by over 1.5 Å to another site, or changes what an H is bonded to. It keeps any trapped electrons at every minimum and saddle on its way, and in r²SCAN has a barrier back of at least 0.15 eV. Its barrier is r²SCAN's highest saddle over the start, with no zero-point energy or correction for images. Where it has several, those within 0.1 eV of that one were tested too, and some lower ones, as where its prefactor is large. Its rate adds the waiting time over any of them that lengthens the wait by a quarter or more in some method. An untested one may still be the slowest. A rate is along that one way, and counts no time in any minimum but the start. A hop's end may fall further. A single hop may be undone, so these aren't the activation energies of diffusion. Climbing-image nudged elastic bands (NEBs) ran towards the likeliest neighbouring minima. A saddle was sought at each hump, and any that converged was relaxed down both sides, until saddles, or NEBs with no hump, joined the two ends, or a few rounds had run. The lowest hops found are given, with each sort of end in turn. Rates are from harmonic transition-state theory with quantum modes and no thermal expansion, times Skodje and Truhlar's tunnelling factor for a parabolic barrier. A prefactor is one saddle's rate divided by exp(−barrier/kT), so it includes the zero-point energy, which the barrier leaves out. Every method's rate has r²SCAN's prefactor, in which any other mode within 15 cm⁻¹ of zero counts as 15. The modes are the whole cell's, at the lower cutoff. Structures and charges are r²SCAN's. In, Ga and Zn count as bonded to O within 2.65, 2.35 and 2.5 Å, and to H within 2.45, 2.2 and 2.25. A bond to O is broken or made if it passes that by 0.15 Å on both sides. Coordinates are in Å from the O, the vacant site, the H or the middle of two H.", "film's_making": "The film is modelled by 8 cubic, periodic and stoichiometric cells of 154 atoms, with no surface and no hydrogen of their own. A learned potential cooled each from a melt, at 10 K/ps from 1,900 to 700 K, at no pressure. r²SCAN relaxed the cells to zero pressure, though a cube keeps a shear stress of about 1 GPa, and aged them: it put a vacancy (neutral, and +2) or a proton at each O, or a hydride beside each metal atom, relaxed, undid that and relaxed again, and kept any form that was over 0.04 eV lower with no O–O or metal–metal bond. A wider search can still find lower ones. A sputtered or ALD film isn't made so, and its structure may differ.", "known_errors": "At 34 sites r²SCAN's search was repeated with twice the effort and another seed. Of their 50 lowest barriers, 37 stayed within 0.05 eV. The rest moved by a median of 24%, and three several-fold, mostly as the defect began in another form. At the full cutoff and with opposite finite differences, 12 hops' r²SCAN prefactors moved by 0.08 of a decade (root mean square; 20%), but the harmonic approximation itself wasn't tested. Converged again in cells eight times as large, in r²SCAN at the lower cutoff, 61 barriers moved by 0.10 eV (root mean square; 12% of their mean), and most where the defect rearranges the film widely. Nine more had saddles whose filled level lay over r²SCAN's conduction edge or within 0.3 eV of it, and at least four of those ionised. Even with their electrons kept at the defect, the nine fell by 25% on average (17% in HSE06 at those structures), and two by over 75%. At the same structures, 31 r²SCAN barriers differed in VASP by 0.05 eV (root mean square; 6%). Against the RPA at the same structures, 36 barriers of defects with H were on average 12% lower in r²SCAN, and 7 to 8% in HSE06 and DD-PBE0, while HISS's scattered by 12%. For 24 of bare vacancies, the root mean square difference was 5% in HSE06 and DD-PBE0, 10% in r²SCAN and 14% in HISS. ", "lab_check": "We found no measurement of single hops in a film, or of H⁻'s, so only H⁺'s long-range diffusion was tested. For H⁺ in crystalline In₂O₃, HSE06's diffusivity at 450 °C was 6 times the measured one, within our bar of 30 times, but its activation energy was 44% (0.21 eV) too high, which misses our bar of 25%. In amorphous InGaZnO₄, HSE06's diffusivity (a geometric mean of eight cells) was off from four measured ones by a factor of 12 (from the logarithms' root mean square), within the bar of 30, being about 12 times too low at 100 °C and 19 times too high at 400. Its activation energy was 54% (0.44 eV) over the slope through those four, which misses the bar of 25%, and the other methods' were 46 to 68% over. The search was widened after the first comparison, in which HSE06 had a factor of 14 and 61%. The four are from one study, by way of a later paper's figure, of films rich in H whose ratio we took to be 1:1:1, and don't lie on one line: deuterium's slope up to 200 °C is 0.89 eV, and H's from 300 °C is 1.29. In crystalline ZnO, where we set no bar as measured slopes disagree, HSE06's diffusivity at 300 °C was about 85 times two measured ones, which traps may lower. Models of films' anneals and transistors' drift that were built on like calculations have missed their tests against measurements.", "cell": {"atoms": "In7 Ga21 Zn42 O84", "side_Å": 12.43, "film's_density_g/cm³": 5.44}, "site": "cell 6, site 124, an O that was chosen at random, apart from its cell's others", "charges": [{"charge": "+1", "start": {"hydrogen_is": "a hydroxyl", "hydrogen": [{"nearest_O_Å": 0.973, "next_O_Å": 2.38, "between_those_O_Å": 2.78, "nearest_O's_metals": "Zn at 2.01 Å (4 O), Zn at 2.03 Å (4 O), Zn at 2.05 Å (4 O)", "Bader_charge_e": 0.61}]}, "search": "47 relaxations at neighbouring places, 77 NEBs and 81 saddles, after pooling with another search in this cell", "hops": [{"hop": "the proton moves to another O", "saddles_on_the_way": 1, "H_moves_Å": [1.52], "film's_change": {"furthest_move": "Zn by 0.27 Å"}, "saddle": {"its_unstable_mode_moves_most": "H", "hydrogen": [{"nearest_O_Å": 1.222, "next_O_Å": 1.29, "between_those_O_Å": 2.5, "nearest_O's_metals": "Ga at 1.90 Å (4 O), Zn at 2.08 Å (4 O), Zn at 2.25 Å (5 O)", "Bader_charge_e": 0.63}], "atoms_within_3.5_Å_of_the_moving_H_xyz": "H 0.00 0.00 0.00; O 0.52 -1.05 -0.35; O -0.51 1.18 0.09; Zn 1.08 2.19 -0.56; Zn -1.47 -1.98 -0.79; Zn 1.89 -0.44 -1.79; Zn -2.32 1.26 -0.74; O -2.70 -0.55 -0.16; Ga 1.12 -2.72 0.31; O 2.64 1.11 -0.84; Zn -0.70 2.45 1.59; O 0.40 -0.11 -3.10; O -1.57 -1.14 2.50; Zn 0.30 -1.46 3.05", "imaginary_wavenumber_cm⁻¹": 1150}, "end": {"hydrogen_is": "a hydroxyl", "hydrogen": [{"nearest_O_Å": 0.978, "next_O_Å": 2.17, "between_those_O_Å": 3.04, "nearest_O's_metals": "Ga at 1.91 Å (4 O), Zn at 2.09 Å (4 O), Zn at 2.41 Å (5 O)", "Bader_charge_e": 0.62}]}, "end_over_the_start_eV": {"r²SCAN": 0.25, "HSE06": 0.25, "DD-PBE0": 0.26, "HISS": 0.27, "HSE06, relaxed": 0.25}, "barrier_eV": {"r²SCAN": 0.53, "HSE06": 0.56, "DD-PBE0": 0.59, "HISS": 0.67, "HSE06, relaxed": 0.56}, "barrier's_range_across_methods": {"eV": 0.14, "percent_of_their_mean": 23}, "repeats": [{"method": "r²SCAN in VASP 6.6.1, with its usual PAW potentials (In_d, Ga_d, Zn, O and H), at 600 eV and at the same k-point and structures. Where a filled level lies within 0.5 eV of the conduction edge, the lower of a singlet and a triplet is taken. A charged cell's PBEsol start warns of BRMIX, as it begins from neutral atoms.", "barrier_eV": 0.49}], "zero-point_change_eV": -0.15, "rates": {"100 °C": {"prefactor_THz": 1300.0, "log10_of_the_rate_per_second": {"r²SCAN": 7.9, "HSE06": 7.6, "DD-PBE0": 7.1, "HISS": 6.1, "HSE06, relaxed": 7.5}, "range_in_decades": 1.8, "H's_rate_over_D's": 6.0}, "250 °C": {"prefactor_THz": 260.0, "log10_of_the_rate_per_second": {"r²SCAN": 9.3, "HSE06": 9.0, "DD-PBE0": 8.7, "HISS": 8.0, "HSE06, relaxed": 9.0}, "range_in_decades": 1.3, "H's_rate_over_D's": 3.5}, "400 °C": {"prefactor_THz": 120.0, "log10_of_the_rate_per_second": {"r²SCAN": 10.1, "HSE06": 9.9, "DD-PBE0": 9.6, "HISS": 9.1, "HSE06, relaxed": 9.8}, "range_in_decades": 1.0, "H's_rate_over_D's": 2.7}}}, {"hop": "the proton moves to another O", "saddles_on_the_way": 2, "H_moves_Å": [2.0], "film's_change": {"furthest_move": "Zn by 1.99 Å", "move_over_0.5_Å": "2 Zn and 2 O", "bonds_broken": "5 Zn–O", "bonds_made": "3 Zn–O"}, "saddle": {"its_unstable_mode_moves_most": "H", "hydrogen": [{"nearest_O_Å": 1.206, "next_O_Å": 1.27, "between_those_O_Å": 2.46, "nearest_O's_metals": "Zn at 2.00 Å (4 O), Zn at 2.05 Å (4 O), Zn at 2.05 Å (4 O)", "Bader_charge_e": 0.61}], "atoms_within_3.5_Å_of_the_moving_H_xyz": "H 0.00 0.00 0.00; O -0.26 -0.12 -1.17; O 0.37 0.37 1.16; Zn -0.34 2.13 -0.03; Zn -0.34 -2.17 -1.23; Zn 1.40 0.57 -2.02; Ga 1.97 -0.34 1.86; O 1.38 2.21 -0.96; Zn -1.03 0.99 2.39; O -2.04 1.86 0.92; O -1.03 -2.69 0.68; Zn -2.01 -0.09 -2.24; O 3.23 0.41 0.66; O -2.28 -1.94 -1.67; Ga 2.76 2.11 0.22", "imaginary_wavenumber_cm⁻¹": 944}, "end": {"hydrogen_is": "a hydroxyl", "hydrogen": [{"nearest_O_Å": 0.973, "next_O_Å": 2.07, "between_those_O_Å": 3.01, "nearest_O's_metals": "Ga at 1.89 Å (4 O), Zn at 1.97 Å (4 O)", "Bader_charge_e": 0.59}]}, "end_over_the_start_eV": {"r²SCAN": 0.25, "HSE06": 0.27, "DD-PBE0": 0.27, "HISS": 0.28, "HSE06, relaxed": 0.27}, "barrier_eV": {"r²SCAN": 0.76, "HSE06": 0.82, "DD-PBE0": 0.85, "HISS": 0.94, "HSE06, relaxed": 0.82}, "barrier's_range_across_methods": {"eV": 0.18, "percent_of_their_mean": 21}, "zero-point_change_eV": -0.16, "other_saddles_that_slow_it": [{"over_r²SCAN's_highest_eV": {"r²SCAN": -0.04, "HSE06": -0.05, "DD-PBE0": -0.08, "HISS": -0.17}, "imaginary_wavenumber_cm⁻¹": 47, "zero-point_change_eV": -0.02, "prefactor_THz": {"100 °C": 5.3, "250 °C": 5.2, "400 °C": 5.2}}], "rates": {"100 °C": {"prefactor_THz": 160.0, "log10_of_the_rate_per_second": {"r²SCAN": 3.0, "HSE06": 2.4, "DD-PBE0": 2.1, "HISS": 1.5, "HSE06, relaxed": 2.2}, "range_in_decades": 1.5, "H's_rate_over_D's": 1.3}, "250 °C": {"prefactor_THz": 45.0, "log10_of_the_rate_per_second": {"r²SCAN": 5.7, "HSE06": 5.2, "DD-PBE0": 5.1, "HISS": 4.5, "HSE06, relaxed": 5.2}, "range_in_decades": 1.2, "H's_rate_over_D's": 1.4}, "400 °C": {"prefactor_THz": 23.0, "log10_of_the_rate_per_second": {"r²SCAN": 7.2, "HSE06": 6.8, "DD-PBE0": 6.7, "HISS": 6.3, "HSE06, relaxed": 6.8}, "range_in_decades": 0.9, "H's_rate_over_D's": 1.4}}, "notes": ["Its rates, and H's over D's (in r²SCAN), count the other saddle given too, while the barrier and the prefactor beside them are those of r²SCAN's highest alone. A height over it is from single points at both saddles, as the search left them, with spin tested only at a narrow gap. Relaxed HSE06 takes HSE06's."]}, {"hop": "the proton moves to another O", "saddles_on_the_way": 1, "H_moves_Å": [1.5], "film's_change": {"furthest_move": "O by 0.33 Å"}, "saddle": {"its_unstable_mode_moves_most": "H", "hydrogen": [{"nearest_O_Å": 1.202, "next_O_Å": 1.34, "between_those_O_Å": 2.54, "nearest_O's_metals": "Ga at 1.98 Å (4 O), Zn at 2.04 Å (4 O), Zn at 2.12 Å (4 O)", "Bader_charge_e": 0.62}], "atoms_within_3.5_Å_of_the_moving_H_xyz": "H 0.00 0.00 0.00; O -0.31 -0.89 0.74; O 0.19 1.01 -0.87; Ga -2.18 -1.00 0.09; O -1.66 -0.88 -1.70; Zn 0.29 2.58 0.30; Zn -1.33 1.00 -2.12; Zn 1.49 -1.77 1.43; Zn -0.78 -0.85 2.73; Zn 1.88 1.61 -1.77; O 1.64 -1.66 -1.98; O 1.28 2.07 1.96; Zn -0.27 -2.22 -2.30; O -3.11 0.23 1.06", "imaginary_wavenumber_cm⁻¹": 1058}, "end": {"hydrogen_is": "a hydroxyl", "hydrogen": [{"nearest_O_Å": 0.99, "next_O_Å": 2.13, "between_those_O_Å": 3.09, "nearest_O's_metals": "Ga at 2.03 Å (4 O), Zn at 2.04 Å (4 O), Zn at 2.21 Å (5 O)", "Bader_charge_e": 0.62}]}, "end_over_the_start_eV": {"r²SCAN": 0.62, "HSE06": 0.65, "DD-PBE0": 0.67, "HISS": 0.71, "HSE06, relaxed": 0.65}, "barrier_eV": {"r²SCAN": 0.82, "HSE06": 0.89, "DD-PBE0": 0.94, "HISS": 1.06, "HSE06, relaxed": 0.89}, "barrier's_range_across_methods": {"eV": 0.25, "percent_of_their_mean": 27}, "zero-point_change_eV": -0.15, "rates": {"100 °C": {"prefactor_THz": 250.0, "log10_of_the_rate_per_second": {"r²SCAN": 3.4, "HSE06": 2.4, "DD-PBE0": 1.7, "HISS": 0.0, "HSE06, relaxed": 2.3}, "range_in_decades": 3.3, "H's_rate_over_D's": 3.7}, "250 °C": {"prefactor_THz": 66.0, "log10_of_the_rate_per_second": {"r²SCAN": 5.9, "HSE06": 5.2, "DD-PBE0": 4.8, "HISS": 3.6, "HSE06, relaxed": 5.2}, "range_in_decades": 2.4, "H's_rate_over_D's": 2.7}, "400 °C": {"prefactor_THz": 33.0, "log10_of_the_rate_per_second": {"r²SCAN": 7.4, "HSE06": 6.9, "DD-PBE0": 6.5, "HISS": 5.6, "HSE06, relaxed": 6.8}, "range_in_decades": 1.8, "H's_rate_over_D's": 2.3}}}, {"hop": "the proton moves to another O", "saddles_on_the_way": 3, "at_the_highest": "a rearrangement on the way", "H_moves_Å": [3.12], "film's_change": {"furthest_move": "Zn by 2.32 Å", "move_over_0.5_Å": "1 Zn and 4 O", "bonds_broken": "5 Zn–O", "bonds_made": "1 Ga–O and 2 Zn–O"}, "saddle": {"its_unstable_mode_moves_most": "H", "hydrogen": [{"nearest_O_Å": 0.974, "next_O_Å": 2.3, "between_those_O_Å": 2.72, "nearest_O's_metals": "Ga at 1.90 Å (4 O), Zn at 2.03 Å (4 O), Zn at 2.18 Å (4 O)", "Bader_charge_e": 0.57}], "atoms_within_3.5_Å_of_the_moving_H_xyz": "H 0.00 0.00 0.00; O 0.04 -0.88 -0.41; Zn 0.06 0.24 -2.11; Ga -0.43 -1.81 1.18; O -1.49 1.20 -1.27; O 2.14 0.62 -0.74; Zn 2.18 -1.20 -0.15; O -1.27 -0.53 2.18; O 1.43 -1.93 1.64; Zn 2.14 1.84 0.78; O 0.45 2.28 1.80; Zn -1.26 1.50 2.26; O -1.75 -2.93 0.66", "imaginary_wavenumber_cm⁻¹": 58}, "end": {"hydrogen_is": "a hydroxyl", "hydrogen": [{"nearest_O_Å": 0.987, "next_O_Å": 1.75, "between_those_O_Å": 2.58, "nearest_O's_metals": "Ga at 1.92 Å (4 O), Zn at 2.13 Å (4 O), Zn at 2.15 Å (4 O)", "Bader_charge_e": 0.6}]}, "end_over_the_start_eV": {"r²SCAN": 1.1, "HSE06": 1.09, "DD-PBE0": 1.08, "HISS": 1.03, "HSE06, relaxed": 1.09}, "barrier_eV": {"r²SCAN": 1.5, "HSE06": 1.55, "DD-PBE0": 1.57, "HISS": 1.6, "HSE06, relaxed": 1.55}, "barrier's_range_across_methods": {"eV": 0.1, "percent_of_their_mean": 6}, "zero-point_change_eV": 0.01, "rates": {"100 °C": {"prefactor_THz": 1.1, "log10_of_the_rate_per_second": {"r²SCAN": -8.2, "HSE06": -8.9, "DD-PBE0": -9.1, "HISS": -9.5, "HSE06, relaxed": -8.8}, "range_in_decades": 1.3, "H's_rate_over_D's": 1.0}, "250 °C": {"prefactor_THz": 1.2, "log10_of_the_rate_per_second": {"r²SCAN": -2.4, "HSE06": -2.9, "DD-PBE0": -3.0, "HISS": -3.3, "HSE06, relaxed": -2.8}, "range_in_decades": 1.0, "H's_rate_over_D's": 1.0}, "400 °C": {"prefactor_THz": 1.3, "log10_of_the_rate_per_second": {"r²SCAN": 0.9, "HSE06": 0.5, "DD-PBE0": 0.4, "HISS": 0.1, "HSE06, relaxed": 0.5}, "range_in_decades": 0.7, "H's_rate_over_D's": 1.0}}}], "notes": ["The search ended while the defect was still finding lower forms, so few of this one's hops were tried."]}, {"charge": "−1", "start": {"hydrogen_is": "H on metal", "hydrogen": [{"nearest_O_Å": 2.602, "its_metals": "Zn at 1.62 Å (3 O), Zn at 1.83 Å (4 O)", "Bader_charge_e": -0.44}]}, "search": "22 relaxations at neighbouring places, 16 NEBs and 21 saddles", "ionising": "It can give electrons to the conduction band, as it becomes a hydroxyl. In r²SCAN the lowest such way found has its top 1.25 eV over the start. That is only an upper bound, and has no rate, since the band lies well over its true edge at this k-point.", "hops": [{"hop": "H moves among the metals", "saddles_on_the_way": 1, "H_moves_Å": [2.8], "film's_change": {"furthest_move": "O by 0.98 Å", "move_over_0.5_Å": "3 O, 1 In and 1 Zn", "bonds_broken": "1 In–O and 1 Ga–O", "bonds_made": "1 Ga–O and 1 Zn–O"}, "saddle": {"its_unstable_mode_moves_most": "H", "hydrogen": [{"nearest_O_Å": 2.077, "its_metals": "Zn at 1.52 Å (3 O), Zn at 1.76 Å (4 O)", "Bader_charge_e": -0.37}], "atoms_within_3.5_Å_of_the_moving_H_xyz": "H 0.00 0.00 0.00; Zn 1.03 -0.47 1.02; Zn -0.59 0.78 -1.46; O -1.79 1.03 0.23; O 0.97 -0.09 -2.35; Zn -1.50 0.59 2.02; O 1.53 -2.12 0.10; Ga 1.45 -1.75 -1.74; O 2.42 0.69 1.78; O 0.24 1.08 3.01; Zn -0.59 -3.28 -0.25; O 1.38 -1.56 2.70; O -0.53 2.71 -2.01; Ga 1.85 2.43 1.69", "imaginary_wavenumber_cm⁻¹": 302}, "end": {"hydrogen_is": "H on metal", "hydrogen": [{"nearest_O_Å": 2.335, "its_metals": "Zn at 1.56 Å (3 O), Zn at 1.79 Å (4 O)", "Bader_charge_e": -0.38}]}, "end_over_the_start_eV": {"r²SCAN": 0.5, "HSE06": 0.54, "DD-PBE0": 0.56, "HISS": 0.59, "HSE06, relaxed": 0.55}, "barrier_eV": {"r²SCAN": 0.77, "HSE06": 0.8, "DD-PBE0": 0.81, "HISS": 0.82, "HSE06, relaxed": 0.81}, "barrier's_range_across_methods": {"eV": 0.05, "percent_of_their_mean": 7}, "repeats": [{"method": "r²SCAN in VASP 6.6.1, with its usual PAW potentials (In_d, Ga_d, Zn, O and H), at 600 eV and at the same k-point and structures. Where a filled level lies within 0.5 eV of the conduction edge, the lower of a singlet and a triplet is taken. A charged cell's PBEsol start warns of BRMIX, as it begins from neutral atoms.", "barrier_eV": 0.79}], "zero-point_change_eV": -0.01, "rates": {"100 °C": {"prefactor_THz": 1.2, "log10_of_the_rate_per_second": {"r²SCAN": 1.7, "HSE06": 1.3, "DD-PBE0": 1.2, "HISS": 1.0, "HSE06, relaxed": 1.2}, "range_in_decades": 0.7, "H's_rate_over_D's": 1.3}, "250 °C": {"prefactor_THz": 1.3, "log10_of_the_rate_per_second": {"r²SCAN": 4.7, "HSE06": 4.4, "DD-PBE0": 4.3, "HISS": 4.2, "HSE06, relaxed": 4.3}, "range_in_decades": 0.5, "H's_rate_over_D's": 1.2}, "400 °C": {"prefactor_THz": 1.3, "log10_of_the_rate_per_second": {"r²SCAN": 6.4, "HSE06": 6.1, "DD-PBE0": 6.1, "HISS": 6.0, "HSE06, relaxed": 6.1}, "range_in_decades": 0.4, "H's_rate_over_D's": 1.2}}}]}], "note_on_the_runs": "A run of rough relaxations has up to four, with the time of all and the steps of the longest.", "run_times": ["rough r²SCAN relaxations of a search, in our DFT code, 16 runs (155 atoms): 117 to 599 s each on 8 vCPUs (AMD EPYC).", "rough r²SCAN bands, with their saddles and descents, in our DFT code, 93 runs (155 atoms): 92 to 2,219 s each on 8 vCPUs (AMD EPYC, AMD EPYC 9755, Intel Xeon).", "rough r²SCAN relaxations of a search, in our DFT code, 7 runs (155 atoms): 272 to 791 s each on 4 vCPUs (AMD EPYC, Intel Xeon).", "a rough r²SCAN saddle and its descents, in our DFT code (155 atoms): 401 s on 4 vCPUs (AMD EPYC 9755).", "r²SCAN saddle search and single point, in our DFT code, 6 runs (155 atoms): 213 to 379 s each on 8 vCPUs (AMD EPYC, AMD EPYC 9755, Intel Xeon).", "single points in HSE06, DD-PBE0, HISS, with the search for lower states, in our DFT code, 7 runs (155 atoms): 35 to 85 s each on one H100.", "HSE06 saddle search and single point, in our DFT code, 3 runs (155 atoms): 26 to 57 s each on one H100.", "r²SCAN relaxation and single point, in our DFT code, 5 runs (155 atoms): 168 to 314 s each on 8 vCPUs (AMD EPYC, AMD EPYC 9755, Intel Xeon).", "HSE06 relaxation and single point, in our DFT code, 4 runs (155 atoms): 20 to 51 s each on one H100.", "the whole cell's rough r²SCAN force constants, by finite differences, in our DFT code, 5 runs (155 atoms): 149 to 179 s each on one H100.", "single points in HSE06, DD-PBE0, HISS, with the search for lower states, in our DFT code, 3 runs (155 atoms): 34 to 36 s each on one H200.", "HSE06 saddle search and single point, in our DFT code, 2 runs (155 atoms): 23 s each on one H200.", "the whole cell's rough r²SCAN force constants, by finite differences, in our DFT code, 3 runs (155 atoms): 133 to 165 s each on one H200.", "HSE06 relaxation and single point, in our DFT code (155 atoms): 19 s on one H200.", "single points in r²SCAN, HSE06, DD-PBE0, HISS, with the search for lower states, in our DFT code, 2 runs (155 atoms): 39 to 48 s each on one H100."]}